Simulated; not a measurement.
{"formula": "ZrTiCu4", "space_group": "P4/mmm", "property": "plasma frequency and Fermi velocity", "method": {"name": "r²SCAN", "program": "The DFT code and BoltzTraP2 26.3.1", "known_error": "In our tests on 28 metals, its plasma frequencies missed the measured ones by 13% in the median and were mostly too high, most of all in the magnets Fe and FeSn, at 1.7 and 2.6 times the measured."}, "notes": ["BoltzTraP2 interpolated the bands from 550 irreducible k-points. The sums over the Fermi surface are at 300 K, without spin–orbit coupling. The plasma frequency is Drude's, unscreened. All electrons are taken to have one mean free path λ, which isn't calculated. Correlations that make electrons heavier are left out.", "These are the figures of the magnetic order that is given, and can change much with that order.", "The remaining notes are on the crystal's structure and ground state.", "r²SCAN can give a metal moments that are too large, or that the real one lacks, and can choose the wrong order."], "caution": "The crystal's structure or ground state is in some doubt; see the notes after the results.", "values": {"plasma_frequency_eV": 2.75, "rms_fermi_velocity_1e5_m_per_s": 3.37, "resistivity_times_mean_free_path_1e-16_ohm_m2": 23.7, "lowest_plasma_frequency_eV": 1.79, "highest_plasma_frequency_eV": 3.11, "resistivity_times_mean_free_path_along_best_axis_1e-16_ohm_m2": 18.3, "resistivity_times_mean_free_path_along_worst_axis_1e-16_ohm_m2": 57.6, "spin_polarisation_of_current_percent": -28}, "structure": {"cell": {"a": 3.193, "c": 8.366}, "sites": [["Zr", "1a", 0, 0, 0], ["Ti", "1d", 0.5, 0.5, 0.5], ["Cu", "2g", 0, 0, 0.3359], ["Cu", "2h", 0.5, 0.5, 0.1933]], "relaxed_in": "r²SCAN", "starting_structure": "a calculated one from the Alexandria database"}, "ground_state": {"method": "r²SCAN", "program": "dft", "energy_above_hull_meV_per_atom": 63, "magnetic_order": "ferromagnetic", "kind_of_order_is_decided_in_this_method": false}, "notes_on_the_results": {"notes": ["The plasma frequency is 3.11 eV in the ab plane and 1.79 along c, with a root mean square of 2.75.", "The resistivity times λ is 18.3 × 10⁻¹⁶ Ω m² in the ab plane and 57.6 along c, with a harmonic mean of 23.7.", "The mean plasma frequency is 1.65 eV for the majority spin and 2.20 eV for the minority spin, which add in squares. In these sums the two spins have 0.21 and 0.15 states per eV and atom, with root-mean-square velocities of 2.64 and 4.19 × 10⁵ m/s. With one relaxation time, the current's spin polarisation is 28%, in favour of the minority spin.", "The remaining notes are on the crystal's structure and ground state.", "The magnetic order is undecided, since the lowest states are too close to rank with confidence."]}, "run_times": {"this_property": ["r²SCAN single point with band energies (6 atoms, 1,152 k-points, bands at 93 k-points, spin-polarised): 34 s on 4 vCPUs (AMD EPYC).", "r²SCAN single point with band energies, 4 runs (6 atoms, 1,152 k-points, spin-polarised): from 17 s (bands at 234 k-points) to 23 s (bands at 550 k-points) on 16 vCPUs (AMD EPYC), summing to 79 s.", "BoltzTraP2, band interpolation and Boltzmann transport, 3 runs (6 atoms, 9 bands): from 5 s (93 irreducible k-points) to 6 s (550 irreducible k-points) on 4 vCPUs (AMD EPYC), summing to 16 s.", "Together these used 24 vCPU-minutes."]}}